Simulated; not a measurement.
{"series": "Atoms on a site of Se, in monolayer HfSe₂", "what_changes": "what is put in", "about": "These values are gathered from the members' own records, and the series may have further members that aren't given here. A pair of members is compared in the methods that have both. The methods disagree on it if two put it in opposite orders, each by more than any stated margin, and it's otherwise too close to tell if one is within that margin. Signs are counted likewise. A percentage is null where the mean size is within the margin. Agreement between methods doesn't show that they're right.", "quantities": [{"quantity": "the neutral defect's formation energy, with every element from its own phase, in eV", "methods_and_checks": ["Plane-wave DFT, of single defects or pairs in free-standing monolayers, in cells of 72 to 252 sites at Γ, with no spin–orbit coupling. Each charge's lowest shape and spin was searched for, and charged cells are corrected to a lone defect. HSE06, r²SCAN+rVV10 and rev-vdW-DF2 are relaxed on their own lattices. The screened hybrid, whose exact exchange follows the sheet's screening, is a single point on HSE06's structure. X_Y is X on a site of Y, v a vacancy, ad an adatom and i an interstitial. The levels missed their lab check, by about 15% of the gap against 12 that were measured on substrates, and ordered those no better than chance. HSE06's type of doping was right in 24 of 26 cases. No formation energy was checked against a measurement."], "members": [{"member": "v_Se", "note": "A carrier spreads over the cell, so this value depends on the cell's size. In r²SCAN+rVV10 it moves by +0.31 eV from Γ to the zone's boundary.", "HSE06": 3.52, "r²SCAN+rVV10": 3.41, "rev-vdW-DF2": 2.71}, {"member": "H_Se", "note": "A carrier spreads over the cell, so this value depends on the cell's size. In r²SCAN+rVV10 it moves by +0.17 eV from Γ to the zone's boundary.", "HSE06": 2.59, "r²SCAN+rVV10": 2.46, "rev-vdW-DF2": 2.02}, {"member": "B_Se", "note": "A carrier spreads over the cell, so this value depends on the cell's size. In r²SCAN+rVV10 it moves by +0.24 eV from Γ to the zone's boundary.", "HSE06": 5.22, "r²SCAN+rVV10": 5.16, "rev-vdW-DF2": 4.53}, {"member": "C_Se", "note": "The defect overlaps its images, so this value depends on the cell's size. In r²SCAN+rVV10 it moves by +0.51 eV from Γ to the zone's boundary. In r²SCAN+rVV10 and rev-vdW-DF2 a carrier spreads over the cell, unlike in HSE06. At the charge 0, r²SCAN+rVV10 has another shape or spin than HSE06, and rev-vdW-DF2 starts from that.", "HSE06": 4.73, "r²SCAN+rVV10": 4.47, "rev-vdW-DF2": 3.7}, {"member": "N_Se", "note": "A carrier spreads over the cell, so this value depends on the cell's size. In r²SCAN+rVV10 it moves by +0.28 eV from Γ to the zone's boundary.", "HSE06": 1.07, "r²SCAN+rVV10": 0.54, "rev-vdW-DF2": 0.17}, {"member": "O_Se", "HSE06": -2.58, "r²SCAN+rVV10": -2.87, "rev-vdW-DF2": -2.98}, {"member": "F_Se", "note": "A carrier spreads over the cell, so this value depends on the cell's size. In r²SCAN+rVV10 it moves by +0.13 eV from Γ to the zone's boundary. At the charge 0, r²SCAN+rVV10 has another shape or spin than HSE06, and rev-vdW-DF2 starts from that.", "HSE06": -1.9, "r²SCAN+rVV10": -2.25, "rev-vdW-DF2": -2.43}, {"member": "Al_Se", "note": "A carrier spreads over the cell, so this value depends on the cell's size. In r²SCAN+rVV10 it moves by +0.31 eV from Γ to the zone's boundary.", "HSE06": 4.73, "r²SCAN+rVV10": 4.57, "rev-vdW-DF2": 3.66}, {"member": "Si_Se", "HSE06": 4.69, "r²SCAN+rVV10": 4.73, "rev-vdW-DF2": 4.1}, {"member": "P_Se", "note": "A carrier spreads over the cell, so this value depends on the cell's size. In r²SCAN+rVV10 it moves by +0.24 eV from Γ to the zone's boundary.", "HSE06": 2.45, "r²SCAN+rVV10": 2.18, "rev-vdW-DF2": 1.76}, {"member": "S_Se", "HSE06": -0.34, "r²SCAN+rVV10": -0.41, "rev-vdW-DF2": -0.46}, {"member": "Cl_Se", "note": "A carrier spreads over the cell, so this value depends on the cell's size. In r²SCAN+rVV10 it moves by +0.12 eV from Γ to the zone's boundary.", "HSE06": -0.13, "r²SCAN+rVV10": -0.57, "rev-vdW-DF2": -0.75}, {"member": "Ti_Se", "note": "A carrier spreads over the cell, so this value depends on the cell's size. In r²SCAN+rVV10 it moves by +0.17 eV from Γ to the zone's boundary.", "HSE06": 4.4, "r²SCAN+rVV10": 4.55, "rev-vdW-DF2": 4.24}, {"member": "Ni_Se", "note": "Its reservoir is a metal that HSE06 suits poorly. The defect overlaps its images, so this value depends on the cell's size. In r²SCAN+rVV10 it moves by +0.16 eV from Γ to the zone's boundary.", "HSE06": 3.72, "r²SCAN+rVV10": 3.82, "rev-vdW-DF2": 3.1}, {"member": "Cu_Se", "note": "A carrier spreads over the cell, so this value depends on the cell's size. In r²SCAN+rVV10 it moves by +0.23 eV from Γ to the zone's boundary.", "HSE06": 3.74, "r²SCAN+rVV10": 3.94, "rev-vdW-DF2": 3.12}, {"member": "Ga_Se", "note": "A carrier spreads over the cell, so this value depends on the cell's size. In r²SCAN+rVV10 it moves by +0.29 eV from Γ to the zone's boundary. At the charge 0, r²SCAN+rVV10 has another shape or spin than HSE06, and rev-vdW-DF2 starts from that.", "HSE06": 4.2, "r²SCAN+rVV10": 4.19, "rev-vdW-DF2": 3.25}, {"member": "Ge_Se", "note": "At the charge 0, r²SCAN+rVV10 has another shape or spin than HSE06, and rev-vdW-DF2 starts from that.", "HSE06": 4.35, "r²SCAN+rVV10": 4.25, "rev-vdW-DF2": 3.72}, {"member": "As_Se", "note": "A carrier spreads over the cell, so this value depends on the cell's size. In r²SCAN+rVV10 it moves by +0.20 eV from Γ to the zone's boundary.", "HSE06": 2.62, "r²SCAN+rVV10": 2.38, "rev-vdW-DF2": 2.02}, {"member": "Br_Se", "note": "A carrier spreads over the cell, so this value depends on the cell's size. In r²SCAN+rVV10 it moves by +0.11 eV from Γ to the zone's boundary.", "HSE06": 0.28, "r²SCAN+rVV10": 0.13, "rev-vdW-DF2": -0.07}, {"member": "Y_Se", "note": "The defect overlaps its images, so this value depends on the cell's size. In r²SCAN+rVV10 it moves by +0.25 eV from Γ to the zone's boundary. In r²SCAN+rVV10 and rev-vdW-DF2 a carrier spreads over the cell, unlike in HSE06.", "HSE06": 3.53, "r²SCAN+rVV10": 3.33, "rev-vdW-DF2": 2.68}, {"member": "Pd_Se", "note": "Its reservoir is a metal that HSE06 suits poorly. The defect overlaps its images, so this value depends on the cell's size. In r²SCAN+rVV10 it moves by +0.15 eV from Γ to the zone's boundary.", "HSE06": 2.27, "r²SCAN+rVV10": 2.63, "rev-vdW-DF2": 2.19}, {"member": "In_Se", "note": "A carrier spreads over the cell, so this value depends on the cell's size. In r²SCAN+rVV10 it moves by +0.28 eV from Γ to the zone's boundary. At the charge 0, r²SCAN+rVV10 has another shape or spin than HSE06, and rev-vdW-DF2 starts from that.", "HSE06": 3.88, "r²SCAN+rVV10": 3.77, "rev-vdW-DF2": 2.98}, {"member": "Sn_Se", "note": "A carrier spreads over the cell, so this value depends on the cell's size. In r²SCAN+rVV10 it moves by +0.30 eV from Γ to the zone's boundary.", "HSE06": 4.17, "r²SCAN+rVV10": 3.96, "rev-vdW-DF2": 3.04}, {"member": "Te_Se", "HSE06": 0.85, "r²SCAN+rVV10": 0.91, "rev-vdW-DF2": 0.84}, {"member": "I_Se", "note": "A carrier spreads over the cell, so this value depends on the cell's size. In r²SCAN+rVV10 it moves by +0.10 eV from Γ to the zone's boundary.", "HSE06": 0.92, "r²SCAN+rVV10": 0.82, "rev-vdW-DF2": 0.58}, {"member": "Hf_Se", "note": "The defect overlaps its images, so this value depends on the cell's size. In r²SCAN+rVV10 it moves by +0.18 eV from Γ to the zone's boundary. At the charge 0 the same atoms were 0.4 eV lower as another defect, in HSE06, which isn't counted.", "HSE06": 5.39, "r²SCAN+rVV10": 5.36, "rev-vdW-DF2": 4.56}, {"member": "Pt_Se", "note": "Its reservoir is a metal that HSE06 suits poorly. The defect overlaps its images, so this value depends on the cell's size. In r²SCAN+rVV10 it moves by +0.15 eV from Γ to the zone's boundary.", "HSE06": 1.79, "r²SCAN+rVV10": 2.03, "rev-vdW-DF2": 1.62}, {"member": "Au_Se", "note": "A carrier spreads over the cell, so this value depends on the cell's size. In r²SCAN+rVV10 it moves by +0.23 eV from Γ to the zone's boundary.", "HSE06": 2.59, "r²SCAN+rVV10": 2.54, "rev-vdW-DF2": 1.91}, {"member": "Bi_Se", "HSE06": 3.26, "r²SCAN+rVV10": 3.22, "rev-vdW-DF2": 2.9}], "agreement": {"margin": 0.1, "all methods": {"on_each_member's_sign": {"agree": 28, "disagree": 0, "too_close_to_tell": 1}, "on_each_pair's_order": {"agree": 373, "disagree": 15, "too_close_to_tell": 18}}, "r²SCAN+rVV10 against HSE06": {"on_each_member's_sign": {"agree": 29, "disagree": 0}, "on_each_pair's_order": {"agree": 382, "disagree": 7, "too_close_to_tell": 17}, "mean_difference": -0.0952, "mean_absolute_difference_as_percent_of_the_mean_size": 5.9, "mean_absolute_difference_in_changes_between_members_as_percent_of_their_mean_size": 9.5}, "rev-vdW-DF2 against HSE06": {"on_each_member's_sign": {"agree": 28, "disagree": 0, "too_close_to_tell": 1}, "on_each_pair's_order": {"agree": 374, "disagree": 14, "too_close_to_tell": 18}, "mean_difference": -0.597, "mean_absolute_difference_as_percent_of_the_mean_size": 20.1, "mean_absolute_difference_in_changes_between_members_as_percent_of_their_mean_size": 15.0}}}, {"quantity": "the (+1/0) level, in eV above the middle of each method's own gap", "methods_and_checks": ["Plane-wave DFT, of single defects or pairs in free-standing monolayers, in cells of 72 to 252 sites at Γ, with no spin–orbit coupling. Each charge's lowest shape and spin was searched for, and charged cells are corrected to a lone defect. HSE06, r²SCAN+rVV10 and rev-vdW-DF2 are relaxed on their own lattices. The screened hybrid, whose exact exchange follows the sheet's screening, is a single point on HSE06's structure. X_Y is X on a site of Y, v a vacancy, ad an adatom and i an interstitial. The levels missed their lab check, by about 15% of the gap against 12 that were measured on substrates, and ordered those no better than chance. HSE06's type of doping was right in 24 of 26 cases. No formation energy was checked against a measurement."], "members": [{"member": "v_Se", "note": "HSE06's gap is 1.36 eV. A carrier spreads over the cell, so this is a shallow, band-like level whose depth is mostly set by the cell's size, above all in the screened hybrid. In r²SCAN+rVV10 it moves by +0.08 eV from Γ to the zone's boundary.", "HSE06": 0.46, "screened hybrid": 0.47, "r²SCAN+rVV10": 0.29, "rev-vdW-DF2": 0.1}, {"member": "H_Se", "note": "HSE06's gap is 1.36 eV. A carrier spreads over the cell, so this is a shallow, band-like level whose depth is mostly set by the cell's size, above all in the screened hybrid. In r²SCAN+rVV10 it moves by +0.07 eV from Γ to the zone's boundary.", "HSE06": 0.46, "screened hybrid": 0.46, "r²SCAN+rVV10": 0.29, "rev-vdW-DF2": 0.1}, {"member": "B_Se", "note": "HSE06's gap is 1.36 eV. A carrier spreads over the cell, so this is a shallow, band-like level whose depth is mostly set by the cell's size, above all in the screened hybrid. In r²SCAN+rVV10 it moves by +0.10 eV from Γ to the zone's boundary.", "HSE06": 0.43, "screened hybrid": 0.43, "r²SCAN+rVV10": 0.26, "rev-vdW-DF2": 0.09}, {"member": "C_Se", "note": "HSE06's gap is 1.36 eV. The defect overlaps its images, so this value depends on the cell's size. In r²SCAN+rVV10 it moves by +0.39 eV from Γ to the zone's boundary. In r²SCAN+rVV10 and r²SCAN+rVV10 with spin–orbit coupling a carrier spreads over the cell, unlike in HSE06. At the charge 0, r²SCAN+rVV10 has another shape or spin than HSE06, and rev-vdW-DF2 starts from that.", "HSE06": -0.63, "screened hybrid": -0.62, "r²SCAN+rVV10": -0.83}, {"member": "N_Se", "note": "No such level was found in or near the gap."}, {"member": "O_Se", "note": "No such level was found in or near the gap."}, {"member": "F_Se", "note": "HSE06's gap is 1.36 eV. A carrier spreads over the cell, so this is a shallow, band-like level whose depth is mostly set by the cell's size, above all in the screened hybrid. In r²SCAN+rVV10 it moves by +0.05 eV from Γ to the zone's boundary. At the charge +1, r²SCAN+rVV10 has another shape or spin than HSE06, and rev-vdW-DF2 starts from that. At the charge 0, r²SCAN+rVV10 has another shape or spin than HSE06, and rev-vdW-DF2 starts from that.", "HSE06": 0.48, "screened hybrid": 0.49, "r²SCAN+rVV10": 0.31, "rev-vdW-DF2": 0.12}, {"member": "Al_Se", "note": "HSE06's gap is 1.36 eV. A carrier spreads over the cell, so this is a shallow, band-like level whose depth is mostly set by the cell's size, above all in the screened hybrid. In r²SCAN+rVV10 it moves by +0.02 eV from Γ to the zone's boundary.", "HSE06": 0.45, "screened hybrid": 0.46, "r²SCAN+rVV10": 0.29, "rev-vdW-DF2": 0.09}, {"member": "Si_Se", "note": "HSE06's gap is 1.36 eV.", "HSE06": 0.1, "screened hybrid": 0.09, "r²SCAN+rVV10": 0.04, "rev-vdW-DF2": -0.05}, {"member": "P_Se", "note": "HSE06's gap is 1.36 eV. A carrier spreads over the cell at one of the two charges, so this value depends on the cell's size. In r²SCAN+rVV10 it moves by +0.10 eV from Γ to the zone's boundary. In HSE06 the charge 0 is never the lowest (negative U).", "HSE06": -0.44, "screened hybrid": -0.61, "r²SCAN+rVV10": -0.85, "rev-vdW-DF2": -0.9}, {"member": "S_Se", "note": "No such level was found in or near the gap."}, {"member": "Cl_Se", "note": "HSE06's gap is 1.36 eV. A carrier spreads over the cell, so this is a shallow, band-like level whose depth is mostly set by the cell's size, above all in the screened hybrid. In r²SCAN+rVV10 it moves by +0.06 eV from Γ to the zone's boundary.", "HSE06": 0.45, "screened hybrid": 0.46, "r²SCAN+rVV10": 0.28, "rev-vdW-DF2": 0.1}, {"member": "Ti_Se", "note": "HSE06's gap is 1.36 eV. A carrier spreads over the cell, so this is a shallow, band-like level whose depth is mostly set by the cell's size, above all in the screened hybrid. In r²SCAN+rVV10 it moves by -0.01 eV from Γ to the zone's boundary.", "HSE06": 0.46, "screened hybrid": 0.45, "r²SCAN+rVV10": 0.28, "rev-vdW-DF2": 0.07}, {"member": "Ni_Se", "note": "HSE06's gap is 1.36 eV. At the charge +1 the same atoms were 1.1 eV lower as another defect, in r²SCAN+rVV10's rough search, which isn't counted.", "HSE06": 0.18, "screened hybrid": -0.33, "r²SCAN+rVV10": -0.7}, {"member": "Cu_Se", "note": "HSE06's gap is 1.36 eV. A carrier spreads over the cell, so this is a shallow, band-like level whose depth is mostly set by the cell's size, above all in the screened hybrid. In r²SCAN+rVV10 it moves by +0.06 eV from Γ to the zone's boundary.", "HSE06": 0.47, "screened hybrid": 0.48, "r²SCAN+rVV10": 0.3, "rev-vdW-DF2": 0.12}, {"member": "Ga_Se", "note": "HSE06's gap is 1.36 eV. A carrier spreads over the cell, so this is a shallow, band-like level whose depth is mostly set by the cell's size, above all in the screened hybrid. In r²SCAN+rVV10 it moves by +0.03 eV from Γ to the zone's boundary. At the charge +1, r²SCAN+rVV10 has another shape or spin than HSE06, and rev-vdW-DF2 starts from that. At the charge 0, r²SCAN+rVV10 has another shape or spin than HSE06, and rev-vdW-DF2 starts from that.", "HSE06": 0.48, "screened hybrid": 0.49, "r²SCAN+rVV10": 0.28, "rev-vdW-DF2": 0.1}, {"member": "Ge_Se", "note": "HSE06's gap is 1.36 eV. A carrier spreads over the cell at one of the two charges, so this value depends on the cell's size. In r²SCAN+rVV10 it moves by -0.13 eV from Γ to the zone's boundary. At the charge 0, r²SCAN+rVV10 has another shape or spin than HSE06, and rev-vdW-DF2 starts from that. In HSE06 the charge +1 is never the lowest (negative U).", "HSE06": 0.14, "screened hybrid": -0.01, "r²SCAN+rVV10": 0.02, "rev-vdW-DF2": 0.28}, {"member": "As_Se", "note": "HSE06's gap is 1.36 eV. A carrier spreads over the cell at one of the two charges, so this value depends on the cell's size. In r²SCAN+rVV10 it moves by +0.07 eV from Γ to the zone's boundary. In HSE06 the charge 0 is never the lowest (negative U).", "HSE06": -0.35, "screened hybrid": -0.51, "r²SCAN+rVV10": -0.75, "rev-vdW-DF2": -0.8}, {"member": "Br_Se", "note": "HSE06's gap is 1.36 eV. A carrier spreads over the cell, so this is a shallow, band-like level whose depth is mostly set by the cell's size, above all in the screened hybrid. In r²SCAN+rVV10 it moves by +0.07 eV from Γ to the zone's boundary.", "HSE06": 0.45, "screened hybrid": 0.46, "r²SCAN+rVV10": 0.28, "rev-vdW-DF2": 0.09}, {"member": "Y_Se", "note": "HSE06's gap is 1.36 eV. In r²SCAN+rVV10, rev-vdW-DF2 and r²SCAN+rVV10 with spin–orbit coupling a carrier spreads over the cell, unlike in HSE06.", "HSE06": 0.43, "screened hybrid": 0.41, "r²SCAN+rVV10": 0.29, "rev-vdW-DF2": 0.11}, {"member": "Pd_Se", "note": "HSE06's gap is 1.36 eV. In HSE06 the charge +1 is never the lowest (negative U).", "HSE06": -0.69, "screened hybrid": -0.78}, {"member": "In_Se", "note": "HSE06's gap is 1.36 eV. A carrier spreads over the cell, so this is a shallow, band-like level whose depth is mostly set by the cell's size, above all in the screened hybrid. In r²SCAN+rVV10 it moves by +0.04 eV from Γ to the zone's boundary. At the charge +1, r²SCAN+rVV10 has another shape or spin than HSE06, and rev-vdW-DF2 starts from that. At the charge 0, r²SCAN+rVV10 has another shape or spin than HSE06, and rev-vdW-DF2 starts from that.", "HSE06": 0.47, "screened hybrid": 0.48, "r²SCAN+rVV10": 0.29, "rev-vdW-DF2": 0.11}, {"member": "Sn_Se", "note": "HSE06's gap is 1.36 eV. A carrier spreads over the cell, so this is a shallow, band-like level whose depth is mostly set by the cell's size, above all in the screened hybrid. In r²SCAN+rVV10 it moves by +0.02 eV from Γ to the zone's boundary.", "HSE06": 0.46, "screened hybrid": 0.47, "r²SCAN+rVV10": 0.29, "rev-vdW-DF2": 0.1}, {"member": "Te_Se", "note": "No such level was found in or near the gap."}, {"member": "I_Se", "note": "HSE06's gap is 1.36 eV. A carrier spreads over the cell, so this is a shallow, band-like level whose depth is mostly set by the cell's size, above all in the screened hybrid. In r²SCAN+rVV10 it moves by +0.07 eV from Γ to the zone's boundary.", "HSE06": 0.44, "screened hybrid": 0.45, "r²SCAN+rVV10": 0.27, "rev-vdW-DF2": 0.09}, {"member": "Hf_Se", "note": "HSE06's gap is 1.36 eV. In rev-vdW-DF2 a carrier spreads over the cell, unlike in HSE06. At the charge 0 the same atoms were 0.4 eV lower as another defect, in HSE06, which isn't counted.", "HSE06": 0.35, "screened hybrid": 0.31, "r²SCAN+rVV10": 0.18, "rev-vdW-DF2": -0.03}, {"member": "Pt_Se", "note": "No such level was found in or near the gap."}, {"member": "Au_Se", "note": "HSE06's gap is 1.36 eV. A carrier spreads over the cell, so this is a shallow, band-like level whose depth is mostly set by the cell's size, above all in the screened hybrid. In r²SCAN+rVV10 it moves by +0.06 eV from Γ to the zone's boundary.", "HSE06": 0.47, "screened hybrid": 0.48, "r²SCAN+rVV10": 0.3, "rev-vdW-DF2": 0.12}, {"member": "Bi_Se", "note": "HSE06's gap is 1.36 eV.", "HSE06": 0.02, "screened hybrid": 0.0, "r²SCAN+rVV10": 0.01, "rev-vdW-DF2": -0.02}], "agreement": {"margin": 0.1, "all methods": {"on_each_member's_sign": {"agree": 9, "disagree": 1, "too_close_to_tell": 14}, "on_each_pair's_order": {"agree": 133, "disagree": 17, "too_close_to_tell": 126}}, "screened hybrid against HSE06": {"on_each_member's_sign": {"agree": 20, "disagree": 1, "too_close_to_tell": 3}, "on_each_pair's_order": {"agree": 156, "disagree": 1, "too_close_to_tell": 119}, "mean_difference": -0.0442, "mean_absolute_difference_as_percent_of_the_mean_size": 13.3, "mean_absolute_difference_in_changes_between_members_as_percent_of_their_mean_size": 24.8}, "r²SCAN+rVV10 against HSE06": {"on_each_member's_sign": {"agree": 19, "disagree": 1, "too_close_to_tell": 3}, "on_each_pair's_order": {"agree": 130, "disagree": 1, "too_close_to_tell": 122}, "mean_difference": -0.209, "mean_absolute_difference_as_percent_of_the_mean_size": 53.0, "mean_absolute_difference_in_changes_between_members_as_percent_of_their_mean_size": 42.3}, "rev-vdW-DF2 against HSE06": {"on_each_member's_sign": {"agree": 8, "disagree": 0, "too_close_to_tell": 13}, "on_each_pair's_order": {"agree": 76, "disagree": 16, "too_close_to_tell": 118}, "mean_difference": -0.319, "mean_absolute_difference_as_percent_of_the_mean_size": 84.4, "mean_absolute_difference_in_changes_between_members_as_percent_of_their_mean_size": 48.4}}}, {"quantity": "the (0/-1) level, in eV above the middle of each method's own gap", "methods_and_checks": ["Plane-wave DFT, of single defects or pairs in free-standing monolayers, in cells of 72 to 252 sites at Γ, with no spin–orbit coupling. Each charge's lowest shape and spin was searched for, and charged cells are corrected to a lone defect. HSE06, r²SCAN+rVV10 and rev-vdW-DF2 are relaxed on their own lattices. The screened hybrid, whose exact exchange follows the sheet's screening, is a single point on HSE06's structure. X_Y is X on a site of Y, v a vacancy, ad an adatom and i an interstitial. The levels missed their lab check, by about 15% of the gap against 12 that were measured on substrates, and ordered those no better than chance. HSE06's type of doping was right in 24 of 26 cases. No formation energy was checked against a measurement."], "members": [{"member": "v_Se", "note": "No such level was found in or near the gap."}, {"member": "H_Se", "note": "No such level was found in or near the gap."}, {"member": "B_Se", "note": "HSE06's gap is 1.36 eV. A carrier spreads over the cell at one of the two charges, so this value depends on the cell's size. In r²SCAN+rVV10 it moves by -0.06 eV from Γ to the zone's boundary.", "HSE06": 0.62, "screened hybrid": 0.49, "r²SCAN+rVV10": 0.53, "rev-vdW-DF2": 0.52}, {"member": "C_Se", "note": "HSE06's gap is 1.36 eV. A carrier spreads over the cell at one of the two charges, so this value depends on the cell's size. In r²SCAN+rVV10 it moves by -0.21 eV from Γ to the zone's boundary. At the charge 0, r²SCAN+rVV10 has another shape or spin than HSE06, and rev-vdW-DF2 starts from that. In HSE06 the charge -1 is never the lowest (negative U).", "HSE06": -0.07, "screened hybrid": -0.26, "r²SCAN+rVV10": -0.27, "rev-vdW-DF2": -0.09}, {"member": "N_Se", "note": "HSE06's gap is 1.36 eV. A carrier spreads over the cell, so this is a shallow, band-like level whose depth is mostly set by the cell's size, above all in the screened hybrid. In r²SCAN+rVV10 it moves by -0.21 eV from Γ to the zone's boundary.", "HSE06": -0.49, "screened hybrid": -0.51, "r²SCAN+rVV10": -0.32, "rev-vdW-DF2": -0.13}, {"member": "O_Se", "note": "No such level was found in or near the gap."}, {"member": "F_Se", "note": "No such level was found in or near the gap."}, {"member": "Al_Se", "note": "HSE06's gap is 1.36 eV. A carrier spreads over the cell at one of the two charges, so this value depends on the cell's size. At the charge -1 the carrier is lower when spread over the cell in HSE06, where a higher state that holds it is counted.", "HSE06": 1.05, "screened hybrid": 0.9}, {"member": "Si_Se", "note": "HSE06's gap is 1.36 eV. The defect overlaps its images, so this value depends on the cell's size. In r²SCAN+rVV10 it moves by -0.13 eV from Γ to the zone's boundary.", "HSE06": 0.36, "screened hybrid": 0.21, "r²SCAN+rVV10": 0.17, "rev-vdW-DF2": 0.23}, {"member": "P_Se", "note": "HSE06's gap is 1.36 eV. A carrier spreads over the cell, so this is a shallow, band-like level whose depth is mostly set by the cell's size, above all in the screened hybrid. In r²SCAN+rVV10 it moves by -0.23 eV from Γ to the zone's boundary. In HSE06 the charge 0 is never the lowest (negative U).", "HSE06": -0.45, "screened hybrid": -0.46, "r²SCAN+rVV10": -0.28, "rev-vdW-DF2": -0.09}, {"member": "S_Se", "note": "No such level was found in or near the gap."}, {"member": "Cl_Se", "note": "No such level was found in or near the gap."}, {"member": "Ti_Se", "note": "HSE06's gap is 1.36 eV. A carrier spreads over the cell at one of the two charges, so this value depends on the cell's size.", "HSE06": 0.77, "screened hybrid": 0.76, "rev-vdW-DF2": 0.39}, {"member": "Ni_Se", "note": "No such level was found in or near the gap."}, {"member": "Cu_Se", "note": "No such level was found in or near the gap."}, {"member": "Ga_Se", "note": "HSE06's gap is 1.36 eV. A carrier spreads over the cell at one of the two charges, so this value depends on the cell's size. At the charge 0, r²SCAN+rVV10 has another shape or spin than HSE06, and rev-vdW-DF2 starts from that. At the charge -1 the carrier is lower when spread over the cell in HSE06, where a higher state that holds it is counted.", "HSE06": 1.02, "screened hybrid": 0.76}, {"member": "Ge_Se", "note": "HSE06's gap is 1.36 eV. At the charge 0, r²SCAN+rVV10 has another shape or spin than HSE06, and rev-vdW-DF2 starts from that.", "HSE06": 0.35, "screened hybrid": 0.22, "r²SCAN+rVV10": 0.27, "rev-vdW-DF2": 0.24}, {"member": "As_Se", "note": "HSE06's gap is 1.36 eV. A carrier spreads over the cell, so this is a shallow, band-like level whose depth is mostly set by the cell's size, above all in the screened hybrid. In r²SCAN+rVV10 it moves by -0.20 eV from Γ to the zone's boundary. In HSE06 the charge 0 is never the lowest (negative U).", "HSE06": -0.41, "screened hybrid": -0.43, "r²SCAN+rVV10": -0.25, "rev-vdW-DF2": -0.07}, {"member": "Br_Se", "note": "No such level was found in or near the gap."}, {"member": "Y_Se", "note": "HSE06's gap is 1.36 eV. The defect overlaps its images, so this value depends on the cell's size.", "HSE06": 0.75, "screened hybrid": 0.74}, {"member": "Pd_Se", "note": "No such level was found in or near the gap."}, {"member": "In_Se", "note": "No such level was found in or near the gap."}, {"member": "Sn_Se", "note": "HSE06's gap is 1.36 eV. A carrier spreads over the cell at one of the two charges, so this value depends on the cell's size. In r²SCAN+rVV10 it moves by -0.34 eV from Γ to the zone's boundary. At the charge -1 the carrier is lower when spread over the cell in r²SCAN+rVV10, where a higher state that holds it is counted.", "HSE06": 0.76, "screened hybrid": 0.51, "r²SCAN+rVV10": 0.79}, {"member": "Te_Se", "note": "No such level was found in or near the gap."}, {"member": "I_Se", "note": "No such level was found in or near the gap."}, {"member": "Hf_Se", "note": "HSE06's gap is 1.36 eV. At the charge 0 the same atoms were 0.4 eV lower as another defect, in HSE06, which isn't counted.", "HSE06": 0.7, "screened hybrid": 0.71, "r²SCAN+rVV10": 0.58}, {"member": "Pt_Se", "note": "No such level was found in or near the gap."}, {"member": "Au_Se", "note": "No such level was found in or near the gap."}, {"member": "Bi_Se", "note": "HSE06's gap is 1.36 eV.", "HSE06": 0.25, "screened hybrid": 0.22, "r²SCAN+rVV10": 0.24, "rev-vdW-DF2": 0.24}], "agreement": {"margin": 0.1, "all methods": {"on_each_member's_sign": {"agree": 11, "disagree": 0, "too_close_to_tell": 3}, "on_each_pair's_order": {"agree": 69, "disagree": 2, "too_close_to_tell": 20}}, "screened hybrid against HSE06": {"on_each_member's_sign": {"agree": 13, "disagree": 0, "too_close_to_tell": 1}, "on_each_pair's_order": {"agree": 73, "disagree": 0, "too_close_to_tell": 18}, "mean_difference": -0.0964, "mean_absolute_difference_as_percent_of_the_mean_size": 17.0, "mean_absolute_difference_in_changes_between_members_as_percent_of_their_mean_size": 17.4}, "r²SCAN+rVV10 against HSE06": {"on_each_member's_sign": {"agree": 9, "disagree": 0, "too_close_to_tell": 1}, "on_each_pair's_order": {"agree": 34, "disagree": 0, "too_close_to_tell": 11}, "mean_difference": -0.016, "mean_absolute_difference_as_percent_of_the_mean_size": 27.4, "mean_absolute_difference_in_changes_between_members_as_percent_of_their_mean_size": 29.7}, "rev-vdW-DF2 against HSE06": {"on_each_member's_sign": {"agree": 6, "disagree": 0, "too_close_to_tell": 3}, "on_each_pair's_order": {"agree": 26, "disagree": 1, "too_close_to_tell": 9}, "mean_difference": 0.0344, "mean_absolute_difference_as_percent_of_the_mean_size": 48.0, "mean_absolute_difference_in_changes_between_members_as_percent_of_their_mean_size": 53.1}}}]}